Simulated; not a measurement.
{"fragment": "NH3", "formula": "H3N", "covered_by": "acac*, 3 in the cell, or 1.7 a nm²", "abbreviations": {"acac": "acetylacetonate, C5H7O2"}, "face": "Rh(211)", "about": "Part of a network of reactions for the thermal atomic layer deposition of Rh on itself. The slab was cut from the crystal at rev-vdW-DF2's lattice (a = 3.811 Å), and is 8.4 Å thick, with its lowest 50% of atoms held. It has (111) terraces three atoms wide, between (100) steps. In rev-vdW-DF2's tests of this slab with Cl, CO and an adatom, a finer k-mesh than the energies' moved an energy of adsorption by up to 0.02 eV (1.3%), a wider cell (where the site was the same) by 0.006 eV (0.4%), and more held layers by 0.03 eV (1.7%), where the percentages are of those energies' mean size. The clean slab has no moment in rev-vdW-DF2, but r²SCAN+rVV10 has a magnetic state that is 2 meV an atom lower, which isn't used.", "method": "Plane-wave PAW DFT in our DFT code. rev-vdW-DF2 made the structures and vibrations, from starts that learned potentials proposed, and r²SCAN+rVV10, optB88-vdW and RPBE are single points on those structures. optB88-vdW is close kin to rev-vdW-DF2, so their agreement shows little. RPBE has no dispersion, so it binds large fragments too weakly, to the slab and to each other. A star marks what is adsorbed. Energies are electronic, with no zero-point energy unless they say so. PET-MAD ran with D3 dispersion. The slab is Rh120, with its lowest 60 atoms held, in a cell of 1.78 nm² by 25 Å, with a dipole correction. Its k-mesh is 2×2 shifted for structures and 2×2 shifted for energies, which are extrapolated from a Gaussian smearing of 0.2 eV. Each energy had a search for lower electronic states. rev-vdW-DF2's also tested for a magnet, and the other methods have spin only where it found one. In a bond or a structure the slab's atoms are marked (s) and the layer's (l), and z is from the slab's highest atom under the layer alone. Atoms count as bonded within 1.22 times the sum of their covalent radii plus 0.1 Å, and hollows of different stacking aren't told apart. Wavenumbers are with the slab held still, so by the reduced mass the stretch of a bond to one of its atoms is too low, by up to about half where that atom is much the lighter. The layer is held still too, so the stretch of a heavy atom's bond to one of its light atoms can be several times too low. The layer's copies are spectators, and whatever the equation names is added to them. Every structure has that same count, which stay whole on the slab but are arranged anew, and its energy is taken against the layer alone, as its own search arranged it, which needn't be the lowest way. What is added can squeeze the spectators into the rest of a small cell, which can cost more than on a wide face at this coverage. Only a metal atom that is added, bare or in a complex, may bond to spectators, and not if one of its ligands is their like. Any other bond to one counts as another species, and so as another step. Whether such a layer would form, or last at a process's temperature, isn't tested here.", "the_layer_alone_in_rev-vdW-DF2": {"copies_by_their_bonds": {"C to 1 Rh (×2); O to 1 Rh (×2)": 2, "C to 1 Rh (×3); O to 1 Rh (×2)": 1}}, "known_errors": ["Against 9 binding energies of H, O and small molecules on Ru, Rh and Ir, derived from measurements, the mean absolute error was 0.33 eV (29% of the mean size) in rev-vdW-DF2, 0.49 (43%) in r²SCAN+rVV10, 0.33 (29%) in optB88-vdW and 0.29 (25%) in RPBE. In rev-vdW-DF2, all of them were too strong. RPBE's error is mostly that of NH₃ and two alkanes, which it binds too weakly or not at all. In rev-vdW-DF2, 7 differences between them of over 0.2 eV (0.61 on average) were 25% off, and 100% had the right sign. So rev-vdW-DF2 missed our pass mark (0.2 eV and 25%, with differences under 50% off and 85% right in sign). Trends between faces are barely tested. No measured case had a halogen, a precursor or a large ligand, or was on Mo or a compound.", "That check is of clean faces. Among spectators only two values were checked, water's binding among O on Ru and CO's barrier to burning among O on Rh (with 0.44 of a layer, against the measured 0.5), and the mean absolute error was 0.18 eV (20% of the mean size) in rev-vdW-DF2, 0.33 (37%) in r²SCAN+rVV10, 0.18 (21%) in optB88-vdW and 0.27 (30%) in RPBE. These are too few for a pass.", "A lower arrangement may exist. A fragment that is no step's reactant has seldom had such a start.", "Of 161 random states and tops on covered faces, a search twice as long from another seed found one lower by over 0.1 eV for 29 (18%), by 1.12 eV at most, and only a higher one for 25. It found one for 1 of the 2 that had none.", "In 14 random cases with no spin in the narrower cells, VASP's r²SCAN+rVV10 gave the saddles' heights over their two ends within 0.008 eV of this program's on average (1.0% of their mean size), and 0.04 eV at worst."], "search": "The learned potential PET-MAD relaxed 66 starts, and then 32 changes to the lowest. Another learned potential relaxed the lowest again. DFT relaxed 4 of the proposed structures.", "reaction": "NH3(g) → NH3*", "its_energy_eV": {"covered": {"rev-vdW-DF2": -1.37, "r²SCAN+rVV10": -1.49, "optB88-vdW": -1.37, "RPBE": -0.8, "range": "0.69 eV, 55% of their mean size (0.12 eV without RPBE)", "signs": "agree"}, "clean": {"rev-vdW-DF2": -1.21, "r²SCAN+rVV10": -1.32, "optB88-vdW": -1.2, "RPBE": -0.71}}, "rise_from_the_clean_face_eV": {"rev-vdW-DF2": -0.16, "r²SCAN+rVV10": -0.17, "optB88-vdW": -0.17, "RPBE": -0.09, "range": "0.08 eV, 54% of their mean size (0.01 eV without RPBE)", "signs": "agree"}, "in_rev-vdW-DF2": {"bonded": "N to 1 Rh", "bonded_on_the_clean_face": "N to 1 Rh", "bonds_to_the_slab_Å": {"N1–Rh(s)": [2.13]}, "own_bonds_Å": {"N1–H2": 1.02, "N1–H3": 1.04, "N1–H4": 1.02}, "bader_charge_e": 0.19, "bader_charges_e": {"N1": -1.02, "H2": 0.38, "H3": 0.45, "H4": 0.38}, "work_function_eV": {"the_layer_alone": 4.52, "with_it": 4.19}, "wavenumbers_cm-1": "58 174 247 365 612 698 1167 1580 1615 3153 3394 3456", "to_the_nearest_spectators_Å": ["H3–O(l) 1.90", "H2–H(l) 3.51", "H2–H(l) 4.51"], "structure_Å": "N1 0.00 0.00 2.09; H2 0.68 0.64 2.50; H3 0.23 -0.98 2.34; H4 -0.93 0.24 2.46; Rh(s) 0.00 0.13 -0.04; O(l) 0.54 -2.84 2.08; H(l) 4.14 0.29 2.03; H(l) 2.85 4.59 2.63"}, "notes": ["Some of the clean face's values are from a cell of another width."], "run_times": ["a search for a fragment's layers with the learned potential PET-MAD (260 atoms): 11,988 s on 16 vCPUs (AMD EPYC).", "anneals by molecular dynamics, and relaxations with a learned potential, and not DFT (162 atoms): 139 s on one shared H100.", "relaxations with a learned potential, and not DFT, 2 runs (162 to 166 atoms): 3 s each on one shared H100.", "rev-vdW-DF2 relaxation of a slab in our DFT code, 8 runs (162 to 166 atoms): 449 to 1,946 s each on 16 vCPUs (AMD EPYC, Intel Xeon).", "rev-vdW-DF2 single point on a slab in our DFT code, with a search for lower electronic states, 4 runs (162 to 166 atoms): 250 to 531 s each on 16 vCPUs (AMD EPYC, Intel Xeon).", "a search for a fragment's poses with the learned potential PET-MAD (124 atoms): 209 s on 16 vCPUs (Intel Xeon).", "a search for a fragment's poses among spectators with the learned potential PET-MAD (166 atoms): 906 s on 16 vCPUs (Intel Xeon).", "r²SCAN+rVV10 single point on a slab in our DFT code, with a search for lower electronic states, 2 runs (162 to 166 atoms): 277 to 286 s each on 16 vCPUs (AMD EPYC).", "optB88-vdW single point on a slab in our DFT code, with a search for lower electronic states, 2 runs (162 to 166 atoms): 106 to 114 s each on 16 vCPUs (AMD EPYC).", "RPBE single point on a slab in our DFT code, with a search for lower electronic states, 2 runs (162 to 166 atoms): 100 to 128 s each on 16 vCPUs (AMD EPYC, Intel Xeon).", "rev-vdW-DF2 force constants of an adsorbate by finite differences in our DFT code (166 atoms): 1,434 s on 16 vCPUs (AMD EPYC)."]}